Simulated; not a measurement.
{"formula": "MgFe2SnO6", "space_group": "R3", "property": "band gap", "method": {"name": "HSE06, without phonons or spin–orbit coupling, but for the values that name the coupling", "program": "dft", "known_error": "In our tests on 44 magnetic insulators of 3d metals, HSE06 missed the measured gap, mostly an edge of absorption, by 0.7 eV on average, and was usually too wide."}, "notes": ["The least direct gap is taken within one spin.", "HSE06's band edges were sought on its k-mesh, at points where the ground state's bands lie at or near their edges, and where its own levels pointed to a narrower gap. So a place that symmetry doesn't fix is usually taken from those bands, and is only rough.", "Excitations within a partly filled d shell can absorb light far below this gap.", "That is with the moments along c, and is only an estimate, since a magnet's band edges may be other states in the two methods.", "Coordinates of k are in the reciprocal axes of the conventional cell.", "The remaining notes are on the crystal's structure and ground state.", "r²SCAN+U can choose the wrong magnetic order, or give one to a crystal that really has none."], "values": {"band_gap_eV": 3.76, "gap_type": "between opposite spins", "valence_top_at": "near k = (0, 0, 0.99)", "conduction_bottom_at": "zone-boundary point k = (0, 0, 1.5)", "least_direct_gap_eV": 3.82, "least_direct_gap_at": "near k = (0, 0, 0.71)", "band_gap_with_spin_orbit_eV": 3.76, "sizes_of_the_largest_moments_within_atomic_spheres_μB": {"Fe": 3.98}}, "structure": {"cell": {"a": 5.162, "c": 13.922}, "sites": [["Mg", "3a", 0, 0, 0], ["Fe", "3a", 0, 0, 0.2113], ["Fe", "3a", 0, 0, 0.7095], ["Sn", "3a", 0, 0, 0.5016], ["O", "9b", 0.034, 0.3579, 0.7722], ["O", "9b", 0.0405, 0.6811, 0.2716]], "relaxed_in": "r²SCAN+U (U = 2.5 eV on Fe)", "starting_structure": "a calculated one from the Alexandria database"}, "ground_state": {"method": "r²SCAN+U", "program": "dft", "energy_above_hull_meV_per_atom": 36, "band_gap_eV": 2.73, "band_gap_with_spin_orbit_eV": 2.73, "magnetic_order": "ferrimagnetic"}, "notes_on_the_results": {"notes": ["The valence top is in the spin of the positive moments, and the conduction bottom in the other.", "At their nearest, the two edges' k-points lie 0.23 Å⁻¹ apart.", "Spin–orbit coupling doesn't change the gap in r²SCAN+U on this structure, and so is taken not to change HSE06's.", "The remaining notes are on the crystal's structure and ground state.", "Its opposed Fe moments are equal, as in an antiferromagnet, and it counts as ferrimagnetic only because no symmetry relates their sites."]}, "run_times": {"this_property": ["HSE06 single point with band energies (10 atoms, 4×4×4 k-mesh, bands at 2 k-points, spin-polarised): 32 s on 16 vCPUs (AMD EPYC)."]}}